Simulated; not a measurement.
{"material": "amorphous SiO₂/largely crystalline HfO₂ with an oxide layer of 50% Be and 50% Ho, at 10.9×10¹⁴ cations/cm²", "family": "thinner and thicker dipole layers between amorphous silica and largely crystalline hafnia", "design": {"dopant": "Ho", "codopant": "Be", "share": 50, "cations": 12}, "added_cations_1e14_per_cm2": {"Be": 5.44, "Ho": 5.44}, "method": "Learned potentials made this structure. NEP89 quenched the two films, and PET-MAD relaxed them, and then, with every mass set to 25 u, melted the middle of the stack at 5000 K, held it at 3200 K for 4.5 ps, cooled it to 1400 K in 9 ps and then to 100 K, and relaxed it. r²SCAN in our DFT code at 500 eV (PAW, Γ point, dipole correction) then relaxed it for up to 12 steps, towards 0.12 eV/Å. Atoms tagged 0 stayed where the potentials put them, and those tagged 2 moved as one body. The undoped stacks' and crystalline oxides' values were calculated beforehand in our DFT code, with the same PAW files. A threshold shift is the vacuum step of a blank, which is the same stack with a layer of HfO₂, less this stack's. The learned potential is poor for open 4f shells, so it melted Y in place of Ho, and only the DFT relaxation tells the two apart. There Ho is trivalent, with its 4f electrons held in the core, so their levels are left out of the gap. The blank's layer has as many cations as this one. What HSE06 adds to the blank is taken from a blank with eight. No cell was tested for whether bonds still join the silica to the hafnia.", "check_against_measurements": "At this dose the method failed its check. With La, Al and Y, mean shifts from the blank were 0.37 V off, where predicting no shift gives 0.29, though the three came out in the measured order. From the stack with no layer, which wasn't the check's zero, they were 0.20 V off. The measured values were interpolated or scaled from other doses, and the other elements and quantities are unchecked at this one. No measured shift was compared for Be. No measured shift was compared for Ho.", "limits": "There is no silicon channel, gate metal or fixed charge, and the layer was put at the interface by hand. The potentials have no explicit long-range electrostatics. PET-MAD's energies favour large dipoles more than r²SCAN's do, so it probably exaggerates differences between layers. The slab's free faces can set its gap. The melt's height is fixed by an assumed volume for each oxide, which the added thickness mostly repeats.", "note": "This is one small glass. Its step scatters from glass to glass by 0.6 to 1.2 V, depending on the layer, so only the mean of many is a prediction. A state's shares are as our DFT code divides it among the atoms, and another division would give other shares.", "caution": "Some of these results are doubtful; see the notes after them.", "zero_of_the_shifts": "The blank only adds HfO₂ to HfO₂, which should shift nothing, yet its vacuum step lies 0.41 ± 0.05 V from that of the stack with no layer, for an unknown cause. So the zero of these shifts is unsure by about that much, and those from the blank were mostly more negative than the measured ones. This layer's mean shift is negative from the blank and positive from the stack with no layer, so the calculation doesn't show which way it moves a threshold.", "threshold_shift_of_all_cells_V": {"mean": -0.375, "standard_error": 0.075, "cells": 128, "mean_from_the_stack_with_no_layer": 0.035}, "r2SCAN": {"vacuum_step_hafnia_less_silica_eV": 0.006, "slab_gap_eV": 4.152, "highest_filled_state_shares": {"Si": 0.0, "O": 0.91, "Hf": 0.04, "Ho": 0.02, "Be": 0.03}, "lowest_empty_state_shares": {"Si": 0.19, "O": 0.69, "Hf": 0.07, "Ho": 0.03, "Be": 0.01}, "threshold_shift_V": -1.663, "largest_force_left_eV_per_angstrom": 0.101, "dopants": {"Be": {"effective_coordination_number": 3.14, "oxygen_bond_angstrom": 1.576, "share_of_its_oxygens_on_Si": 0.39, "share_of_its_oxygens_on_Hf": 0.44}, "Ho": {"effective_coordination_number": 5.14, "oxygen_bond_angstrom": 2.24, "share_of_its_oxygens_on_Si": 0.26, "share_of_its_oxygens_on_Hf": 0.65}}, "Si_O_Si_bridges": 43, "oxygens_on_one_Si": 10, "O_O_bonds": 0}, "structure_from_the_learned_potentials": {"cell_angstrom": [10.5, 10.5, 29.0], "elements": "Si O Si Si Si O O O O Si O O Si O O O O O Si O O Si O O Si Si O Si O Si O O O O Si O O Si O Si O O O Si Si O Si Si Si O Si O O O Si O O O O O O O O Si O O O O O Si O O Hf O Hf O O O O O O Hf O O O Hf Hf O Hf O O Hf Hf Hf O O Hf O Hf O O Hf Hf Hf O Hf O O O Hf O O Hf Hf Hf O O O O O O Hf O O Hf O O O O O O O O O O Hf O O Hf Hf O O O O Ho Ho O Ho O O O Be O O O Be Ho Ho O O O Be Ho O O O O Be O Be Be", "tags": "000010011100010000011100110110011101101110000110110000111001101111001000221212122212212122222111211121122122221122122121122111222221111112111111111111111111111111111111111", "positions_angstrom": [[8.664, 9.329, 6.128], [10.185, 8.838, 6.068], [7.684, 6.596, 5.982], [7.259, 2.282, 8.408], [7.82, 8.862, 11.444], [2.057, 10.131, 6.05], [5.978, 1.662, 7.614], [2.673, 5.387, 11.182], [4.028, 9.41, 12.751], [2.809, 2.388, 8.963], [9.453, 3.037, 5.135], [3.985, 9.291, 7.525], [4.941, 5.082, 6.155], [9.89, 10.321, 9.073], [10.035, 4.465, 7.384], [1.264, 8.725, 8.113], [8.048, 9.364, 7.649], [1.68, 3.224, 8.181], [7.469, 8.053, 8.448], [5.047, 1.094, 11.858], [3.709, 7.323, 9.625], [1.328, 1.091, 11.15], [6.226, 5.941, 5.638], [8.746, 0.332, 5.518], [5.274, 4.365, 9.045], [3.97, 6.339, 10.912], [8.416, 2.32, 7.292], [9.157, 0.717, 10.208], [4.213, 3.162, 9.22], [5.539, 1.998, 6.068], [4.389, 0.881, 5.798], [0.236, 6.218, 12.126], [0.006, 8.028, 10.298], [7.842, 1.482, 9.672], [3.386, 0.126, 6.839], [2.375, 2.153, 10.507], [0.526, 4.818, 9.879], [2.026, 5.938, 6.002], [8.64, 10.249, 11.388], [5.017, 10.009, 11.6], [6.759, 3.718, 9.01], [6.88, 1.986, 5.145], [7.811, 8.13, 5.38], [4.512, 8.522, 8.826], [0.859, 4.606, 8.298], [10.318, 1.651, 10.83], [9.336, 2.602, 16.214], [1.22, 8.806, 6.492], [1.106, 4.998, 11.403], [5.127, 5.193, 10.447], [9.922, 4.499, 5.755], [8.8, 5.603, 5.359], [1.813, 5.718, 7.603], [5.887, 7.891, 8.307], [10.273, 7.755, 11.895], [0.843, 3.978, 12.623], [6.383, 9.18, 12.043], [4.932, 5.23, 7.758], [3.539, 5.602, 5.536], [1.598, 10.184, 10.342], [8.018, 3.426, 15.616], [0.9, 5.006, 5.238], [4.762, 9.626, 10.028], [0.589, 9.283, 9.453], [7.776, 8.147, 9.999], [8.667, 7.817, 12.355], [4.967, 3.49, 5.844], [1.839, 7.519, 5.749], [0.533, 8.808, 12.729], [8.409, 1.913, 5.721], [7.998, 6.759, 7.596], [3.024, 1.074, 8.082], [6.312, 5.273, 22.339], [7.424, 3.523, 22.049], [5.624, 7.175, 19.406], [10.145, 0.021, 21.851], [3.845, 8.29, 19.7], [7.754, 1.774, 23.863], [0.184, 8.218, 15.812], [4.945, 1.77, 23.815], [10.144, 3.516, 21.847], [3.648, 0.02, 23.438], [0.624, 7.089, 18.438], [2.176, 0.02, 22.046], [7.425, 0.025, 22.05], [2.309, 6.981, 19.586], [1.06, 1.77, 22.328], [5.979, 5.223, 20.075], [1.062, 8.77, 22.331], [2.503, 8.771, 23.861], [2.503, 1.773, 23.854], [8.9, 3.52, 23.436], [1.062, 5.269, 22.329], [0.34, 3.843, 19.232], [9.513, 9.328, 19.03], [5.37, 7.876, 17.507], [6.313, 8.774, 22.337], [3.452, 3.077, 18.45], [9.496, 7.325, 19.685], [6.191, 3.448, 17.889], [4.896, 0.023, 21.855], [4.367, 6.592, 16.297], [1.961, 3.63, 14.832], [8.899, 0.023, 23.438], [7.756, 5.272, 23.865], [2.967, 0.827, 17.436], [10.197, 1.771, 23.808], [4.946, 5.272, 23.814], [2.174, 7.02, 22.047], [6.309, 1.774, 22.338], [5.107, 7.897, 14.793], [4.492, 6.898, 12.291], [3.648, 7.02, 23.439], [3.646, 3.52, 23.438], [0.7, 10.484, 19.569], [10.143, 7.019, 21.847], [4.946, 8.77, 23.811], [8.899, 1.084, 16.311], [2.503, 5.27, 23.86], [3.702, 5.925, 18.378], [5.755, 1.663, 20.218], [8.902, 7.021, 23.439], [7.756, 8.777, 23.865], [0.678, 1.947, 20.069], [5.099, 3.396, 19.528], [3.542, 4.618, 16.042], [4.895, 7.021, 21.854], [10.198, 5.269, 23.804], [4.895, 3.521, 21.856], [2.175, 3.522, 22.043], [10.198, 8.766, 23.807], [7.68, 7.036, 18.931], [2.774, 2.054, 15.891], [6.249, 8.894, 20.241], [0.173, 2.846, 15.329], [5.651, 9.708, 16.247], [1.376, 4.587, 17.591], [7.424, 7.024, 22.055], [4.769, 10.272, 19.81], [0.577, 6.349, 16.459], [7.523, 8.914, 15.917], [0.89, 5.389, 14.716], [3.6, 9.903, 16.23], [1.15, 8.613, 20.3], [4.982, 3.219, 12.151], [7.673, 6.876, 14.991], [9.49, 3.251, 17.751], [9.426, 9.656, 16.819], [3.507, 3.02, 13.615], [5.525, 0.931, 15.192], [6.224, 5.591, 16.039], [1.135, 9.988, 13.359], [9.074, 6.169, 16.517], [1.784, 9.871, 14.673], [8.774, 5.2, 13.774], [10.32, 5.104, 13.537], [7.852, 4.914, 17.876], [3.483, 0.661, 14.188], [2.846, 0.296, 19.437], [1.594, 0.844, 12.695], [5.169, 0.304, 17.935], [1.688, 8.631, 15.536], [5.635, 3.194, 15.714], [1.499, 5.255, 20.264], [2.481, 7.335, 16.067], [9.42, 5.222, 19.51], [6.423, 3.684, 13.617], [7.853, 4.044, 14.154], [1.015, 0.194, 17.628], [2.985, 4.422, 17.643], [4.553, 8.034, 13.329]]}, "structure_after_r2SCAN": {"cell_angstrom": [10.5, 10.5, 29.0], "elements": "Si O Si Si Si O O O O Si O O Si O O O O O Si O O Si O O Si Si O Si O Si O O O O Si O O Si O Si O O O Si Si O Si Si Si O Si O O O Si O O O O O O O O Si O O O O O Si O O Hf O Hf O O O O O O Hf O O O Hf Hf O Hf O O Hf Hf Hf O O Hf O Hf O O Hf Hf Hf O Hf O O O Hf O O Hf Hf Hf O O O O O O Hf O O Hf O O O O O O O O O O Hf O O Hf Hf O O O O Ho Ho O Ho O O O Be O O O Be Ho Ho O O O Be Ho O O O O Be O Be Be", "tags": "000010011100010000011100110110011101101110000110110000111001101111001000221212122212212122222111211121122122221122122121122111222221111112111111111111111111111111111111111", "positions_angstrom": [[8.664, 9.329, 6.128], [10.185, 8.838, 6.068], [7.684, 6.596, 5.982], [7.259, 2.282, 8.408], [7.862, 8.842, 11.43], [2.057, 10.131, 6.05], [5.978, 1.662, 7.614], [2.692, 5.335, 11.054], [4.067, 9.395, 12.679], [2.817, 2.393, 8.959], [9.453, 3.037, 5.135], [3.985, 9.291, 7.525], [4.941, 5.082, 6.155], [9.894, 10.347, 9.04], [10.035, 4.465, 7.384], [1.264, 8.725, 8.113], [8.048, 9.364, 7.649], [1.68, 3.224, 8.181], [7.469, 8.053, 8.448], [5.106, 1.091, 11.794], [3.708, 7.32, 9.598], [1.333, 1.117, 11.141], [6.226, 5.941, 5.638], [8.746, 0.332, 5.518], [5.286, 4.361, 9.034], [3.971, 6.315, 10.87], [8.416, 2.32, 7.292], [9.165, 0.725, 10.196], [4.231, 3.155, 9.188], [5.539, 1.998, 6.068], [4.389, 0.881, 5.798], [0.356, 6.266, 12.084], [0.01, 8.05, 10.272], [7.839, 1.481, 9.668], [3.386, 0.126, 6.839], [2.385, 2.166, 10.491], [0.478, 4.854, 9.842], [2.026, 5.938, 6.002], [8.663, 10.235, 11.358], [5.063, 10.009, 11.555], [6.772, 3.726, 8.981], [6.88, 1.986, 5.145], [7.811, 8.13, 5.38], [4.512, 8.522, 8.826], [0.859, 4.606, 8.298], [10.319, 1.663, 10.816], [9.471, 2.54, 16.056], [1.22, 8.806, 6.492], [1.122, 5.01, 11.337], [5.156, 5.192, 10.424], [9.922, 4.499, 5.755], [8.8, 5.603, 5.359], [1.813, 5.718, 7.603], [5.887, 7.891, 8.307], [10.327, 7.774, 11.876], [0.834, 3.945, 12.491], [6.414, 9.16, 11.994], [4.932, 5.23, 7.758], [3.539, 5.602, 5.536], [1.6, 10.216, 10.315], [8.144, 3.355, 15.472], [0.9, 5.006, 5.238], [4.787, 9.641, 9.99], [0.588, 9.31, 9.442], [7.803, 8.12, 9.989], [8.716, 7.801, 12.34], [4.967, 3.49, 5.844], [1.839, 7.519, 5.749], [0.539, 8.883, 12.677], [8.409, 1.913, 5.721], [7.998, 6.759, 7.596], [3.024, 1.074, 8.082], [6.614, 5.224, 22.091], [7.726, 3.474, 21.801], [5.882, 7.132, 19.182], [10.447, -0.028, 21.603], [4.1, 8.238, 19.486], [8.056, 1.725, 23.615], [0.316, 8.146, 15.626], [5.247, 1.721, 23.567], [10.446, 3.467, 21.599], [3.95, -0.029, 23.19], [0.841, 7.008, 18.256], [2.477, -0.03, 21.798], [7.727, -0.024, 21.801], [2.551, 6.944, 19.383], [1.362, 1.721, 22.08], [6.255, 5.164, 19.81], [1.364, 8.721, 22.083], [2.805, 8.722, 23.612], [2.805, 1.724, 23.606], [9.202, 3.471, 23.188], [1.364, 5.22, 22.081], [0.556, 3.785, 19.017], [9.748, 9.253, 18.849], [5.56, 7.851, 17.306], [6.615, 8.725, 22.089], [3.696, 3.022, 18.226], [9.706, 7.251, 19.493], [6.425, 3.372, 17.694], [5.198, -0.026, 21.607], [4.55, 6.564, 16.122], [2.099, 3.591, 14.773], [9.201, -0.026, 23.19], [8.058, 5.222, 23.617], [3.171, 0.752, 17.255], [10.499, 1.722, 23.559], [5.248, 5.223, 23.566], [2.476, 6.971, 21.799], [6.611, 1.724, 22.09], [5.313, 7.884, 14.634], [4.469, 6.867, 12.252], [3.95, 6.97, 23.191], [3.948, 3.471, 23.19], [0.929, 10.429, 19.368], [10.444, 6.97, 21.599], [5.248, 8.721, 23.562], [9.064, 1.016, 16.175], [2.805, 5.221, 23.612], [3.902, 5.864, 18.15], [6.018, 1.609, 19.977], [9.204, 6.972, 23.191], [8.058, 8.728, 23.616], [0.951, 1.907, 19.822], [5.336, 3.336, 19.317], [3.77, 4.565, 15.852], [5.197, 6.972, 21.606], [10.5, 5.219, 23.556], [5.197, 3.472, 21.607], [2.477, 3.473, 21.794], [10.5, 8.717, 23.559], [7.914, 6.989, 18.685], [2.915, 2.006, 15.758], [6.521, 8.851, 19.996], [0.284, 2.8, 15.143], [5.864, 9.702, 16.019], [1.596, 4.481, 17.322], [7.726, 6.975, 21.806], [5.021, 10.218, 19.584], [0.738, 6.303, 16.294], [7.734, 8.872, 15.754], [1.041, 5.34, 14.569], [3.819, 9.877, 16.009], [1.434, 8.576, 20.06], [5.068, 3.206, 12.09], [7.836, 6.838, 14.877], [9.666, 3.213, 17.574], [9.614, 9.595, 16.666], [3.555, 2.98, 13.46], [5.669, 0.938, 14.983], [6.406, 5.555, 15.897], [1.187, 10.025, 13.338], [9.248, 6.093, 16.351], [1.896, 9.868, 14.608], [8.885, 5.154, 13.66], [10.42, 4.998, 13.472], [8.048, 4.862, 17.715], [3.588, 0.659, 14.065], [3.09, 0.235, 19.237], [1.634, 0.872, 12.674], [5.397, 0.265, 17.713], [1.812, 8.567, 15.369], [5.778, 3.163, 15.6], [1.756, 5.185, 20.013], [2.651, 7.301, 15.87], [9.635, 5.167, 19.321], [6.513, 3.68, 13.508], [7.951, 4.014, 14.045], [1.22, 0.113, 17.43], [3.214, 4.376, 17.443], [4.636, 8.027, 13.241]]}, "notes_on_the_results": {"known_limit": "Where our DFT code holds a lanthanide's 4f shell in the core, it uses pslibrary's PAW files with an added f projector. That projector was set by agreement with VASP, so a repeat in VASP isn't wholly independent. "}, "run_times": ["melt and quench of 2 cells with the learned potential PET-MAD, 64 runs (171 atoms): 2,297 to 5,352 s each on 4 vCPUs (AMD EPYC, Intel Xeon).", "r²SCAN relaxation in our DFT code, 128 runs (171 atoms): 134 to 730 s each on 16 vCPUs (AMD EPYC, Intel Xeon).", "HSE06 single point in our DFT code, 4 runs (171 atoms): 404 to 484 s each on 16 vCPUs (AMD EPYC)."]}